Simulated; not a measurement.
{"formula": "MgAs2", "space_group": "I4_122", "property": "point defect", "of": {"defect": "C on As's site"}, "method": {"name": "HSE06 supercell at one k-point, with the atoms held where r²SCAN left them after a search in PBEsol, and corrected for its size", "program": "VASP 6.6.1, with our DFT code for the band gap and the permittivities, and pydefect 0.10.1 for the correction"}, "notes": ["Charges from +1 to −1 were calculated, in a supercell of 48 atoms whose images lie 11.2 Å apart. There, at one mean-value k-point, away from Γ, VASP relaxed nine defect structures with PBEsol, and then, with r²SCAN, the best at each charge that the defect held. A relaxation stops, often at its first step in the second functional, once it is predicted to gain under 4 meV more in the first or 8 meV in the second, and that gain is counted. One that runs out of steps may have up to 50 meV left. The size correction (after Kumagai and Oba) uses a static permittivity of 12.4 to 14.0 by axis.", "Only the nearest neighbours are listed, so longer bonds may be left out.", "The remaining notes are on the crystal's structure and ground state.", "The gap in r²SCAN is typically 20 to 30% too narrow, by our tests."], "caution": "Some of these results are doubtful; see the notes after them.", "values": {"host_band_gap_eV": 1.49, "stable_charges": [1, 0, -1], "transition_levels": [{"charges": "+1/0", "above_valence_band_eV": 0.39, "below_conduction_band_eV": 1.1}, {"charges": "0/-1", "above_valence_band_eV": 0.53, "below_conduction_band_eV": 0.96}]}, "structure": {"cell": {"a": 7.945, "c": 4.602}, "sites": [["Mg", "4a", 0, 0, 0], ["As", "8f", 0.4432, 0.25, 0.125]], "relaxed_in": "r²SCAN", "starting_structure": "a calculated one from the Alexandria database"}, "ground_state": {"method": "r²SCAN", "program": "our DFT code", "energy_above_hull_meV_per_atom": 46, "magnetic_order": "none"}, "notes_on_the_results": {"notes": ["VASP then ran HSE06 on three of the defect's structures and on the perfect cell, with the atoms held. Those are the states that were stable in r²SCAN or might become so, and the hybrid hasn't tested any other charge. The valence-band top is the perfect cell's highest level, moved by r²SCAN's step from its k-point to the true top, and the gap of 1.5 eV is HSE06's by our DFT code.", "As the Fermi level rises through the gap, the defect's charge goes from +1 to 0, then −1. (+1/0) lies 0.39 eV above the valence-band top and 1.10 eV below the conduction-band bottom. (0/−1) lies 0.53 eV above the valence-band top and 0.96 eV below the conduction-band bottom.", "Counting from the valence-band top, the study from r²SCAN's energies, in the same gap, has (+1/0) at 0.31 eV; (0/−1) at 0.55 eV.", "At a charge of −1, it has 2 As at 1.98 Å and 2 Mg at 2.24 Å, where As had 2 As at 2.46 Å and 2 Mg at 2.67 Å, and lies 0.3 Å off the site. At a charge of 0, with one unpaired electron and 58% of the atoms' spin on one C and one As, it has 2 As at 1.92 to 1.97 Å and 2 Mg at 2.26 to 2.37 Å, where As had 2 As at 2.46 Å and 2 Mg at 2.67 Å, and lies 0.4 Å off the site. At a charge of +1, it has 2 As at 1.84 to 1.97 Å and 2 Mg at 2.28 to 2.47 Å, where As had 2 As at 2.46 Å and 2 Mg at 2.67 Å, and lies 0.4 Å off the site, and one As atom has moved 0.8 Å towards the defect's site.", "The charge 0 is stable by only 0.07 eV, which is within this method's error, so it may not be stable at all.", "The remaining notes are on the crystal's structure and ground state.", "Only estimates put some other structures of this formula higher, so one may still be lower. They rest on stored DFT results in our DFT code's r²SCAN+rVV10, shifted by a fit to the scale of our DFT code's r²SCAN. Only the shift depends on structures that a learned potential relaxed."], "on_the_method": {"known_error": "Only two deep acceptors' levels were checked, which were 0.06 and 0.13 eV deeper than measured."}}, "run_times": {"this_property": ["Our DFT code, r²SCAN single point (6 atoms, 81 k-points): 4 s on 4 vCPUs (AMD EPYC 9R45).", "Our DFT code, HSE06 single point with band energies (6 atoms, 6×6×6 k-mesh, bands at 2 k-points): 69 s on 16 vCPUs (Intel Xeon).", "Our DFT code, r²SCAN single point with band energies (6 atoms, 192 k-points, bands at 4 k-points): 9 s on 4 vCPUs (Intel Xeon 6975P-C).", "Our DFT code, r²SCAN DFPT Γ-point phonons, permittivity and Born charges with their ground state (6 atoms, 160 k-points, 640-point k-mesh for the density and further k-points of its own for the field's response): 35 s on 16 vCPUs (AMD EPYC).", "pydefect, finite-size charge corrections, 10 runs: 2 to 3 s each on 4 vCPUs (AMD EPYC), summing to 21 s.", "Its runs, timed or not, include those on the perfect crystal, and the semilocal search for the defect's structures."]}}